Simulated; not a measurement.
{"formula": "Zn2Si2SbAs3", "space_group": "C2", "property": "doping limits", "method": {"name": "r²SCAN supercells of the charged native defects, at one k-point, corrected for their size, and set against HSE06's band edges", "program": "VASP 6.6.1, with our DFT code for the band edges and the permittivity, and pydefect 0.10.1 for the correction", "known_error": "Where two crystals' limits differed by 0.75 eV or more, the one with the lower value had reached the higher measured carrier density in 26 of 26 p-type pairs, mostly against three oxides, and 36 of 47 n-type ones, and in wide gaps the limits can be too hopeful by 0.7 eV or more."}, "notes": ["The limits are from vacancies of Zn, Si, Sb and As; interstitial Zn, Si, Sb and As; the antisites As on Zn, As on Si, Sb on Zn, Sb on Si, Zn on As, Zn on Sb, Si on Zn, Zn on Si, Si on As and Si on Sb. Net charges are in brackets, with any spin. With its electrons paired, each is taken at its usual charges, or, if it has none, at growing charges of both signs, up to one that is too great for it, and beyond 4 only as far as its ions' full charges lead. Unpaired electrons are tried where one of those states has a level for them. A listed state needn't be the defect's stable one anywhere in the gap, and at a high charge may include carriers that the host traps beside it. The supercell has 48 atoms, and its images lie 10.6 Å apart. There, at one mean-value k-point, away from Γ, VASP relaxed 131 defect structures with PBEsol, and then, with r²SCAN, each defect's best at each charge that it held. A relaxation stops, often at its first step in the second functional, once it is predicted to gain under 4 meV more in the first or 8 meV in the second, and that gain is counted. One that runs out of steps may have up to 50 meV left. The size correction (after Kumagai and Oba) uses a static permittivity of 13.1 to 13.9 by axis.", "A limit is the Fermi level at which the first of these native defects costs nothing, and says nothing of whether a dopant dissolves or is shallow."], "caution": "Some of these results are doubtful; see the notes after them.", "structure": {"cell": {"a": 12.498, "b": 5.71, "c": 5.738, "beta": 116.67}, "sites": [["Zn", "4c", 0.1306, 0, 0.8673], ["Si", "4c", 0.1291, 0.5255, 0.3906], ["Sb", "2a", 0, 0.2702, 0], ["As", "2b", 0, 0.755, 0.5], ["As", "4c", 0.2499, 0.2658, 0.7359]], "relaxed_in": "r²SCAN", "starting_structure": "a calculated one, made by putting other elements into a structure from the Materials Project or the Crystallography Open Database and relaxing it with the learned potential PET-OMat"}, "values": {"host_band_gap_eV": 1.38, "p_type_limit_above_valence_band_eV": -0.36, "n_type_limit_below_conduction_band_eV": 0.44, "growth_for_these_limits": "the best for each doping"}, "ground_state": {"method": "r²SCAN", "program": "our DFT code", "energy_above_hull_meV_per_atom": 32, "magnetic_order": "none"}, "notes_on_the_results": {"notes": ["Aligned by the mean electrostatic potential, HSE06's valence-band top lies 0.21 eV below r²SCAN's, and its conduction-band bottom 0.15 eV above r²SCAN's, whose gap is 1.02 eV with the supercell's settings. These values leave out spin–orbit coupling, which narrows the ground state's gap by 0.09 eV. The chemical potentials are bounded by the crystal's competing phases, calculated in our DFT code with r²SCAN at 0 K. Any lower form of its own formula is ignored. These energies put the crystal 32 meV per atom above its competing phases of other formulas, so it is taken as level with them, which narrows the chemical potentials' range or fixes them.", "p-type limit: −0.36 eV, counted from the valence-band top into the gap, and so inside the band. Only with the Fermi level there would Si on Zn (2+) cost nothing. This is with chemical potentials, counted from the elements at 0 K, of 0.00 eV for Zn, 0.00 eV for Si, −0.15 eV for Sb and −0.56 eV for As, in equilibrium with elemental Si, elemental Zn, solid ZnSb₂ (structure by analogy) and solid ZnSiAs₂ from the Materials Project.", "In that growth, with the Fermi level at the valence-band top, the formation energies, in the order in which the donors would pin it, are 0.72 eV for Si on Zn (2+), 1.10 eV for interstitial Zn (2+), 0.62 eV for Sb on Si (+), 1.94 eV for Sb on Zn (3+), 2.10 eV for Zn on As (3+), 1.51 eV for Zn on As (2+, spin 1/2), 0.83 eV for Zn on Sb (+), 1.79 eV for Sb on Zn (2+, spin 1/2), 2.92 eV for As on Zn (3+), 1.00 eV for As on Si (+), 1.04 eV for Zn on As (+), 4.17 eV for interstitial Si (4+), 2.13 eV for As on Zn (2+, spin 1/2), 3.48 eV for interstitial As (3+), 3.51 eV for interstitial Sb (3+), 3.59 eV for interstitial Si (3+, spin 1/2), 2.46 eV for interstitial Si (2+), 1.49 eV for Si on Zn (+, spin 1/2), 1.56 eV for interstitial Zn (+, spin 1/2), 3.13 eV for interstitial As (2+, spin 1/2), 3.45 eV for interstitial Sb (2+, spin 1/2), 1.98 eV for Sb on Zn (+), 2.15 eV for As on Zn (+), 2.30 eV for the As vacancy (+), 2.52 eV for the Sb vacancy (+), 2.92 eV for interstitial As (+), 3.27 eV for interstitial Si (+, spin 1/2) and 3.46 eV for interstitial Sb (+). Where a defect costs more at a greater charge, by these energies it never takes that charge with the Fermi level in the gap. Si on Zn (2+) has 3 As at 2.43 to 2.47 Å and 1 Sb at 2.60 Å, where Zn had 3 As at 2.44 to 2.48 Å and 1 Sb at 2.60 Å.", "n-type limit: 0.44 eV, counted from the conduction-band bottom into the gap. With the Fermi level there, Zn on Si (2−) costs nothing. This is with chemical potentials, counted from the elements at 0 K, of −0.29 eV for Zn, 0.00 eV for Si, 0.00 eV for Sb and −0.41 eV for As, in equilibrium with elemental Sb, elemental Si, solid ZnSb₂ (structure by analogy) and solid ZnSiAs₂ from the Materials Project. The limit depends on how stable solid ZnSb₂ really is, for which only a predicted structure was used.", "In that growth, with the Fermi level at the conduction-band bottom, the formation energies, in the order in which the acceptors would pin it, are −0.88 eV for Zn on Si (2−), −0.28 eV for Si on Sb (−), −0.10 eV for Si on As (−), −0.06 eV for the Zn vacancy (2−), 0.13 eV for Zn on Si (−, spin 1/2), 0.84 eV for the Si vacancy (4−), 0.68 eV for the Si vacancy (3−, spin 1/2), 1.25 eV for the As vacancy (3−), 1.62 eV for Zn on Sb (3−), 1.27 eV for Zn on Sb (2−, spin 1/2), 1.33 eV for Zn on As (2−, spin 1/2), 2.02 eV for Zn on As (3−), 2.06 eV for the Sb vacancy (3−), 1.43 eV for the As vacancy (2−, spin 1/2), 0.94 eV for the Zn vacancy (−, spin 1/2), 2.07 eV for the Sb vacancy (2−, spin 1/2), 1.22 eV for Zn on Sb (−), 1.24 eV for the As vacancy (−), 1.26 eV for Zn on As (−), 4.45 eV for interstitial Sb (3−), 4.58 eV for interstitial As (3−), 1.73 eV for the Sb vacancy (−), 4.13 eV for interstitial As (2−, spin 1/2), 2.65 eV for interstitial As (−) and 3.58 eV for interstitial Sb (−). Where a defect costs more at a greater charge, by these energies it never takes that charge with the Fermi level in the gap. Zn on Si (2−) has 3 As at 2.41 Å and 1 Sb at 2.56 Å, where Si had 3 As at 2.38 Å and 1 Sb at 2.55 Å.", "The As vacancy (3+), the As vacancy (2+), the Sb vacancy (3+), the Sb vacancy (2+), Zn on As (5+), Zn on As (4+), Zn on Sb (3+) and Zn on Sb (2+) are left out, since each doesn't hold that charge here, and takes electrons from the valence band or from distant atoms. Interstitial Sb (2−) is left out, since it doesn't hold that charge here, and gives electrons to the conduction band or to distant atoms. Whether a defect holds a charge was tested only in PBEsol or r²SCAN, so a state that is left out might be held with the Fermi level between r²SCAN's band edge and HSE06's. The p-type limit lies beyond r²SCAN's own band edge, so such a state could pin the Fermi level sooner. A hole or an electron in a wide orbital that is made of a band's own states is taken to move with that band's edge from r²SCAN to HSE06. The formation energies above include that change, which is 0.42 eV for the As vacancy (+), 0.42 eV for the Sb vacancy (+), 0.42 eV for interstitial Si (4+), 0.21 eV for interstitial Si (3+, spin 1/2), 0.42 eV for As on Zn (3+), 0.42 eV for Zn on As (3+), 0.21 eV for Zn on As (2+, spin 1/2), 0.21 eV for the Zn vacancy (−, spin 1/2), 0.30 eV for Zn on As (3−) and 0.21 eV for Zn on Si (−, spin 1/2).", "The remaining notes are on the crystal's structure and ground state.", "Without spin–orbit coupling, a narrow gap in r²SCAN of a compound of Sb, Te, Hg or Tl can be too wide as well as too narrow."]}, "run_times": {"this_property": ["Our DFT code, r²SCAN single point (8 atoms, 48 k-points): 6 s on 4 vCPUs (AMD EPYC 9R45).", "Our DFT code, HSE06 single point with band energies (8 atoms, 75 k-points, bands at 2 k-points): 1.7 min on 16 vCPUs (AMD EPYC).", "Our DFT code, r²SCAN single point with band energies (8 atoms, 5×5×5 k-mesh, bands at 4 k-points): 13 s on 4 vCPUs (Intel Xeon 6975P-C).", "Our DFT code, r²SCAN DFPT Γ-point phonons, permittivity and Born charges with their ground state (8 atoms, 128 k-points, 432-point k-mesh for the density and further k-points of its own for the field's response): 4.8 min on 16 vCPUs (AMD EPYC).", "pydefect, finite-size charge corrections, 184 runs: 1 to 5 s each on 4 vCPUs, summing to 9.0 min.", "Its runs, timed or not, include those on the perfect crystal, and any on an element, but not those behind its hull of competing phases."]}}